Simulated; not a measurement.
{"formula": "SrCa6O(PO4)4", "space_group": "R-3m", "property": "spin–orbit splittings at the band edges", "method": {"name": "r²SCAN with spin–orbit coupling", "program": "dft", "known_error": "In our tests on 11 semiconductors with no atom heavier than tellurium, r²SCAN's split-off energies were typically 5% under the measured ones (in Carrier and Wei, arXiv:cond-mat/0403409), while its gaps are usually too narrow, and its spin splittings have had only one test against measurement (Sakano et al., arXiv:1205.3005)."}, "notes": ["The bands, and so the gap, were made self-consistent with spin–orbit coupling, with no atom moved.", "The crystal has an inversion, which with time reversal keeps every level twofold, so no band's spins are split.", "The remaining notes are on the crystal's structure and ground state.", "The gap in r²SCAN is typically 20 to 30% too narrow, by our tests."], "values": {"r²SCAN_gap_without_the_coupling_eV": 4.89, "r²SCAN_gap_with_the_coupling_eV": 4.89, "valence_top_at": "Γ", "conduction_bottom_at": "Γ", "valence_spin_splitting_meV": 0, "valence_spin_splitting_coefficient_α_eV_Å": 0, "conduction_spin_splitting_meV": 0, "conduction_spin_splitting_coefficient_α_eV_Å": 0}, "structure": {"cell": {"a": 7.046, "c": 25.005}, "sites": [["Sr", "3a", 0, 0, 0], ["Ca", "18h", 0.1556, 0.8444, 0.4358], ["P", "6c", 0, 0, 0.1323], ["P", "6c", 0, 0, 0.3177], ["O", "3b", 0, 0, 0.5], ["O", "6c", 0, 0, 0.1942], ["O", "6c", 0, 0, 0.3798], ["O", "18h", 0.1191, 0.8809, 0.1133], ["O", "18h", 0.1186, 0.8814, 0.7039]], "relaxed_in": "r²SCAN", "starting_structure": "a guess, made by putting other elements into another crystal's structure, and relaxing or resizing it with learned potentials"}, "ground_state": {"method": "r²SCAN", "program": "dft", "energy_above_hull_meV_per_atom": 0, "magnetic_order": "none"}, "notes_on_the_results": {"notes": ["Without the coupling, neither edge is a threefold level that lies clear of the other bands, so no split-off energy is given."]}, "run_times": {"this_property": ["r²SCAN+SOC single point with band energies (28 atoms, 36 k-points, with a search for the band edges over many further k-points): 29 s on 16 vCPUs (AMD EPYC)."]}}